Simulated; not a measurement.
{"formula": "MnPd3Ag", "space_group": "P2_1/m", "property": "altermagnetism and spin splitting", "method": {"name": "r²SCAN", "program": "dft", "known_error": "Its classing of a given order agreed with a second analysis for all 137 antiferromagnets in our tests, so it is as sure as the calculated order and structure."}, "notes": ["The remaining notes are on the crystal's structure and ground state.", "A non-collinear magnetic order, of which none was calculated, may be lower.", "r²SCAN can give a metal moments that are too large, or that the real one lacks, and can choose the wrong order."], "values": {"is_altermagnet": false, "largest_spin_moment_within_a_sphere_μB": 4.24}, "structure": {"cell": {"a": 4.853, "b": 4.542, "c": 7.39, "beta": 109.11}, "sites": [["Mn", "2e", 0.2378, 0.25, 0.3074], ["Pd", "2e", 0.0299, 0.25, 0.8991], ["Pd", "2e", 0.4338, 0.25, 0.695], ["Pd", "2e", 0.8347, 0.25, 0.4986], ["Ag", "2e", 0.634, 0.25, 0.1007]], "relaxed_in": "r²SCAN", "starting_structure": "a calculated one from the Alexandria database"}, "ground_state": {"method": "r²SCAN", "program": "dft", "energy_above_hull_meV_per_atom": 43, "magnetic_order": "antiferromagnetic"}, "notes_on_the_results": {"notes": ["In the calculated order, spins are parallel out to 4.54 Å, and opposed in all of the Mn–Mn pairs at 4.78 Å and in all at 4.85 Å. The real crystal's pattern can be another.", "It isn't an altermagnet, since a translation takes one spin's atoms to the other's, which makes the two spins' bands the same at every k-point. None of the orders that were searched is one."]}}